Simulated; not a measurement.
{"material": "amorphous SiO₂/largely crystalline HfO₂ with an oxide layer of Ac, at 3.6×10¹⁴ cations/cm²", "family": "thinner and thicker dipole layers between amorphous silica and largely crystalline hafnia", "design": {"dopant": "Ac", "codopant": null, "share": 50, "cations": 4}, "added_cations_1e14_per_cm2": {"Ac": 3.63}, "method": "Learned potentials made this structure. NEP89 quenched the two films, and PET-MAD relaxed them, and then, with every mass set to 25 u, melted the middle of the stack at 5000 K, held it at 3200 K for 4.5 ps, cooled it to 1400 K in 9 ps and then to 100 K, and relaxed it. r²SCAN at 500 eV (PAW, Γ point, dipole correction) then relaxed it for up to 12 steps, towards 0.12 eV/Å. Atoms tagged 0 stayed where the potentials put them, and those tagged 2 moved as one body. The undoped stacks' and crystalline oxides' values were calculated beforehand in the DFT code, with the same PAW files. A threshold shift is the vacuum step of a blank, which is the same stack with a layer of HfO₂, less this stack's. The blank's layer has as many cations as this one. What HSE06 adds to the blank is taken from a blank with eight. No cell was tested for whether bonds still join the silica to the hafnia.", "check_against_measurements": "At this dose the method failed its check. With La, Al and Y, mean shifts from the blank were 0.165 V off, where predicting no shift gives 0.166, though the three came out in the measured order. From the stack with no layer, which wasn't the check's zero, they were 0.05 V off. The measured values were interpolated or scaled from other doses, and the other elements and quantities are unchecked at this one. No measured shift was compared for Ac.", "limits": "There is no silicon channel, gate metal or fixed charge, and the layer was put at the interface by hand. The potentials have no explicit long-range electrostatics. PET-MAD's energies favour large dipoles more than r²SCAN's do, so it probably exaggerates differences between layers. The slab's free faces can set its gap. The melt's height is fixed by an assumed volume for each oxide, which the added thickness mostly repeats.", "note": "This is one small glass. Its step scatters from glass to glass by 0.6 to 1.2 V, depending on the layer, so only the mean of many is a prediction. A state's shares are as the DFT code divides it among the atoms, and another division would give other shares.", "zero_of_the_shifts": "The blank only adds HfO₂ to HfO₂, which should shift nothing, yet its vacuum step lies 0.21 ± 0.05 V from that of the stack with no layer, for an unknown cause. So the zero of these shifts is unsure by about that much, and those from the blank were mostly more negative than the measured ones.", "threshold_shift_of_all_cells_V": {"mean": -0.321, "standard_error": 0.074, "cells": 128, "mean_from_the_stack_with_no_layer": -0.108}, "r2SCAN": {"vacuum_step_hafnia_less_silica_eV": -1.566, "slab_gap_eV": 3.99, "highest_filled_state_shares": {"O": 0.95, "Si": 0.03, "Hf": 0.0, "Ac": 0.02}, "lowest_empty_state_shares": {"O": 0.38, "Si": 0.0, "Hf": 0.61, "Ac": 0.0}, "threshold_shift_V": -0.309, "largest_force_left_eV_per_angstrom": 0.054, "dopants": {"Ac": {"effective_coordination_number": 5.34, "oxygen_bond_angstrom": 2.509, "share_of_its_oxygens_on_Si": 0.5, "share_of_its_oxygens_on_Hf": 0.65}}, "Si_O_Si_bridges": 44, "oxygens_on_one_Si": 8, "O_O_bonds": 0}, "structure_from_the_learned_potentials": {"cell_angstrom": [10.5, 10.5, 28.0], "elements": "O Si Si Si O O O Si O O O Si Si O Si O Si Si Si O Si O O Si O O O Si Si O O O O O Si O O Si O O Si O O O O Si O O Si O O O O Si O Si O O O Si Si O O Si O O O O O O O O Hf O O Hf O O O O Hf O O Hf Hf O Hf O O O Hf O Hf O O O O O Hf O Hf O O O Hf O O Hf O O Hf Hf O O Hf O O O O Hf Hf O O O O Hf O Hf O O Hf O O O Hf O O O Hf O Hf O O Hf O O O O Ac O Ac O Ac Ac", "tags": "1110001111100100011011100101100111000101100000110010101100000111001000012121221112122112221111122121211122121111212222112211112222121122222211211111111111", "positions_angstrom": [[3.349, 4.419, 12.422], [4.426, 3.977, 11.358], [6.361, 7.421, 8.984], [1.159, 3.825, 5.812], [6.919, 7.622, 5.828], [6.469, 1.469, 6.049], [10.313, 4.228, 9.782], [9.231, 3.676, 10.826], [10.497, 0.397, 12.898], [7.324, 0.553, 10.974], [2.923, 8.144, 10.353], [8.874, 3.632, 6.137], [10.361, 4.846, 8.313], [4.663, 2.35, 11.671], [3.841, 4.795, 5.616], [1.033, 4.197, 7.399], [7.846, 0.888, 6.726], [8.124, 1.214, 9.791], [4.013, 9.254, 9.904], [4.77, 3.497, 5.217], [7.114, 5.72, 11.4], [9.729, 0.98, 9.756], [3.975, 0.63, 13.472], [8.081, 8.376, 6.712], [1.217, 0.791, 8.049], [6.934, 5.599, 15.419], [1.856, 8.238, 7.23], [2.43, 7.625, 11.832], [0.37, 0.026, 9.172], [8.982, 2.022, 6.431], [10.392, 9.069, 8.681], [5.838, 4.77, 11.749], [1.42, 6.389, 11.8], [8.476, 4.875, 11.628], [2.26, 1.358, 6.946], [3.602, 4.779, 7.215], [3.718, 9.927, 8.439], [0.606, 1.938, 12.783], [2.317, 4.683, 5.023], [8.062, 2.846, 10.072], [3.557, 1.16, 11.997], [7.567, 8.204, 8.271], [1.594, 2.268, 5.797], [10.159, 4.002, 5.186], [4.715, 6.122, 5.294], [6.066, 3.047, 6.1], [1.523, 8.797, 12.601], [5.442, 8.471, 9.818], [0.318, 7.854, 7.705], [0.245, 6.421, 8.479], [1.123, 10.189, 10.565], [8.157, 9.908, 6.17], [2.058, 1.772, 12.038], [4.162, 3.597, 8.157], [10.057, 2.821, 11.92], [8.331, 8.283, 12.692], [7.372, 3.883, 5.576], [3.384, 2.216, 7.758], [7.768, 0.681, 8.312], [3.17, 9.232, 7.063], [5.41, 7.195, 6.304], [4.126, 4.007, 9.742], [6.99, 6.267, 9.911], [0.365, 9.632, 11.877], [5.585, 6.609, 7.819], [2.811, 0.039, 6.17], [3.968, 10.486, 10.968], [9.612, 7.793, 6.584], [8.996, 4.578, 7.46], [4.389, 8.449, 6.372], [5.712, 3.369, 7.672], [7.232, 7.082, 12.333], [4.301, 0.008, 22.548], [8.391, 6.338, 17.473], [5.774, 0.009, 21.163], [3.328, 0.152, 18.831], [3.009, 8.765, 22.92], [8.294, 7.007, 20.969], [10.394, 1.267, 16.358], [7.276, 5.042, 19.302], [1.008, 2.064, 17.736], [8.297, 3.508, 20.97], [0.007, 7.68, 16.263], [4.302, 3.508, 22.551], [6.886, 5.261, 21.454], [4.684, 9.124, 15.898], [8.764, 6.564, 15.513], [5.769, 7.009, 21.161], [0.202, 1.758, 22.971], [0.202, 8.759, 22.973], [9.526, 3.063, 15.573], [10.062, 5.41, 19.39], [8.99, 3.79, 18.979], [9.866, 1.818, 18.998], [2.829, 6.671, 15.488], [3.048, 0.009, 20.962], [5.449, 8.757, 22.976], [1.985, 9.703, 15.382], [9.554, 3.508, 22.551], [2.01, 1.589, 19.393], [1.635, 5.263, 21.449], [7.757, 0.131, 17.187], [0.159, 3.751, 17.309], [7.508, 9.503, 13.353], [1.639, 1.76, 21.448], [0.518, 7.011, 21.158], [7.484, 8.314, 15.878], [6.889, 1.758, 21.456], [7.19, 1.711, 19.293], [7.289, 8.741, 19.184], [6.284, 8.907, 17.364], [9.123, 7.165, 19.103], [5.774, 3.509, 21.164], [8.026, 3.328, 17.114], [1.638, 8.761, 21.446], [0.523, 0.01, 21.157], [0.2, 5.26, 22.973], [5.447, 5.26, 22.977], [3.715, 7.369, 12.767], [6.348, 1.917, 17.39], [9.551, 7.009, 22.55], [8.3, 0.002, 20.97], [5.377, 3.628, 17.468], [5.528, 7.023, 17.432], [5.179, 0.175, 18.094], [8.7, 0.115, 18.971], [3.046, 3.511, 20.966], [9.556, 0.006, 22.55], [8.26, 5.261, 22.924], [8.262, 1.761, 22.925], [3.778, 0.314, 15.465], [3.006, 5.264, 22.92], [5.558, 1.331, 15.585], [2.832, 1.217, 17.05], [6.887, 8.759, 21.454], [3.042, 7.018, 20.964], [0.521, 3.511, 21.158], [3.01, 1.761, 22.919], [4.298, 7.01, 22.549], [5.45, 1.758, 22.976], [1.92, 8.127, 16.476], [9.912, 8.982, 18.834], [8.26, 8.758, 22.927], [6.475, 5.276, 17.428], [9.26, 7.665, 13.867], [2.496, 8.993, 18.286], [0.74, 2.714, 14.189], [9.449, 8.841, 11.622], [9.402, 9.933, 15.26], [8.425, 1.806, 14.536], [6.657, 1.22, 13.098], [9.751, 4.936, 14.862], [1.614, 5.255, 13.744], [5.124, 7.141, 14.559]]}, "structure_after_r2SCAN": {"cell_angstrom": [10.5, 10.5, 28.0], "elements": "O Si Si Si O O O Si O O O Si Si O Si O Si Si Si O Si O O Si O O O Si Si O O O O O Si O O Si O O Si O O O O Si O O Si O O O O Si O Si O O O Si Si O O Si O O O O O O O O Hf O O Hf O O O O Hf O O Hf Hf O Hf O O O Hf O Hf O O O O O Hf O Hf O O O Hf O O Hf O O Hf Hf O O Hf O O O O Hf Hf O O O O Hf O Hf O O Hf O O O Hf O O O Hf O Hf O O Hf O O O O Ac O Ac O Ac Ac", "tags": "1110001111100100011011100101100111000101100000110010101100000111001000012121221112122112221111122121211122121111212222112211112222121122222211211111111111", "positions_angstrom": [[3.59, 4.288, 12.512], [4.587, 3.858, 11.364], [6.406, 7.37, 8.982], [1.159, 3.825, 5.812], [6.919, 7.622, 5.828], [6.469, 1.469, 6.049], [10.342, 4.121, 9.729], [9.362, 3.551, 10.858], [10.691, 0.287, 12.818], [7.404, 0.304, 10.967], [3.036, 8.064, 10.338], [8.874, 3.632, 6.137], [10.361, 4.846, 8.313], [4.896, 2.245, 11.669], [3.841, 4.795, 5.616], [1.033, 4.197, 7.399], [7.846, 0.888, 6.726], [8.164, 1.075, 9.83], [4.085, 9.206, 9.883], [4.77, 3.497, 5.217], [7.261, 5.63, 11.328], [9.778, 0.909, 9.791], [4.227, 0.515, 13.496], [8.081, 8.376, 6.712], [1.217, 0.791, 8.049], [7.232, 5.164, 15.44], [1.856, 8.238, 7.23], [2.614, 7.508, 11.826], [0.426, -0.006, 9.178], [8.982, 2.022, 6.431], [10.392, 9.069, 8.681], [5.994, 4.69, 11.697], [1.62, 6.266, 11.758], [8.626, 4.804, 11.598], [2.26, 1.358, 6.946], [3.602, 4.779, 7.215], [3.718, 9.927, 8.439], [0.85, 1.801, 12.727], [2.317, 4.683, 5.023], [8.126, 2.683, 10.267], [3.795, 1.059, 12.02], [7.567, 8.204, 8.271], [1.594, 2.268, 5.797], [10.159, 4.002, 5.186], [4.715, 6.122, 5.294], [6.066, 3.047, 6.1], [1.708, 8.704, 12.571], [5.509, 8.42, 9.811], [0.318, 7.854, 7.705], [0.245, 6.421, 8.479], [1.26, 10.108, 10.503], [8.157, 9.908, 6.17], [2.291, 1.65, 11.978], [4.162, 3.597, 8.157], [10.311, 2.779, 11.929], [8.574, 8.06, 12.673], [7.372, 3.883, 5.576], [3.384, 2.216, 7.758], [7.768, 0.681, 8.312], [3.17, 9.232, 7.063], [5.41, 7.195, 6.304], [4.175, 3.938, 9.765], [7.095, 6.195, 9.846], [0.548, 9.506, 11.82], [5.585, 6.609, 7.819], [2.811, 0.039, 6.17], [4.13, 10.394, 10.971], [9.612, 7.793, 6.584], [8.996, 4.578, 7.46], [4.389, 8.449, 6.372], [5.712, 3.369, 7.672], [7.373, 6.975, 12.275], [4.943, -0.486, 22.568], [8.837, 5.85, 17.416], [6.415, -0.485, 21.183], [3.827, -0.314, 18.84], [3.65, 8.272, 22.94], [8.935, 6.514, 20.988], [10.896, 0.857, 16.314], [7.852, 4.622, 19.331], [1.495, 1.594, 17.739], [8.939, 3.014, 20.989], [0.364, 7.232, 16.113], [4.943, 3.015, 22.57], [7.527, 4.768, 21.474], [5.152, 8.724, 15.888], [9.046, 6.184, 15.445], [6.41, 6.516, 21.18], [0.844, 1.264, 22.991], [0.844, 8.266, 22.993], [9.974, 2.668, 15.609], [10.579, 4.97, 19.35], [9.526, 3.322, 18.967], [10.383, 1.301, 18.982], [3.167, 6.288, 15.576], [3.69, -0.484, 20.982], [6.091, 8.264, 22.996], [2.413, 9.237, 15.458], [10.195, 3.014, 22.571], [2.535, 1.122, 19.41], [2.277, 4.769, 21.468], [8.231, -0.331, 17.195], [0.653, 3.296, 17.357], [7.869, 9.298, 13.426], [2.28, 1.267, 21.467], [1.159, 6.518, 21.178], [7.863, 7.89, 15.872], [7.53, 1.265, 21.476], [7.742, 1.212, 19.325], [7.83, 8.266, 19.2], [6.704, 8.44, 17.369], [9.574, 6.673, 19.042], [6.415, 3.016, 21.183], [8.491, 2.896, 17.173], [2.279, 8.267, 21.466], [1.164, -0.484, 21.177], [0.842, 4.766, 22.993], [6.088, 4.766, 22.996], [3.881, 7.271, 12.792], [6.837, 1.445, 17.424], [10.193, 6.516, 22.57], [8.941, -0.491, 20.99], [5.866, 3.143, 17.599], [5.984, 6.572, 17.548], [5.692, -0.291, 18.172], [9.202, -0.396, 18.956], [3.688, 3.017, 20.986], [10.198, -0.487, 22.569], [8.901, 4.768, 22.944], [8.904, 1.267, 22.945], [4.169, -0.117, 15.436], [3.648, 4.771, 22.939], [5.944, 0.909, 15.65], [3.321, 0.742, 17.063], [7.528, 8.265, 21.473], [3.683, 6.525, 20.984], [1.162, 3.018, 21.178], [3.651, 1.268, 22.939], [4.94, 6.517, 22.568], [6.092, 1.265, 22.996], [2.235, 7.691, 16.57], [10.426, 8.472, 18.751], [8.901, 8.265, 22.946], [6.928, 4.82, 17.461], [9.495, 7.266, 13.75], [2.955, 8.533, 18.36], [1.07, 2.484, 14.163], [9.662, 8.664, 11.592], [9.771, 9.566, 15.204], [8.776, 1.472, 14.64], [6.941, 1.025, 13.162], [10.023, 4.537, 14.886], [1.753, 5.129, 13.744], [5.372, 6.703, 14.51]]}, "run_times": ["melt and quench of 2 cells with the learned potential PET-MAD, 64 runs (154 atoms): 1,925 to 4,629 s each on 4 vCPUs (AMD EPYC, Intel Xeon).", "r²SCAN relaxation, 128 runs (154 atoms): 229 to 1,231 s each on 16 vCPUs (AMD EPYC, Intel Xeon).", "HSE06 single point, 4 runs (154 atoms): 626 to 1,275 s each on 16 vCPUs (AMD EPYC)."]}